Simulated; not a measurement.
{"formula": "Ba2AuZn4Ga3", "space_group": "P-4m2", "property": "plasma frequency and Fermi velocity", "method": {"name": "r²SCAN", "program": "The DFT code and BoltzTraP2 26.3.1", "known_error": "In our tests on 28 metals, its plasma frequencies missed the measured ones by 13% in the median and were mostly too high, most of all in the magnets Fe and FeSn, at 1.7 and 2.6 times the measured."}, "notes": ["BoltzTraP2 interpolated the bands from 600 irreducible k-points. The sums over the Fermi surface are at 300 K, without spin–orbit coupling. The plasma frequency is Drude's, unscreened. All electrons are taken to have one mean free path λ, which isn't calculated. Correlations that make electrons heavier are left out."], "structure": {"cell": {"a": 4.578, "c": 10.559}, "sites": [["Ba", "2g", 0, 0.5, 0.2503], ["Au", "1a", 0, 0, 0], ["Zn", "1c", 0.5, 0.5, 0.5], ["Zn", "1d", 0, 0, 0.5], ["Zn", "2g", 0, 0.5, 0.8756], ["Ga", "1b", 0.5, 0.5, 0], ["Ga", "2g", 0, 0.5, 0.6256]], "relaxed_in": "r²SCAN", "starting_structure": "a calculated one from the Alexandria database"}, "values": {"plasma_frequency_eV": 4.38, "rms_fermi_velocity_1e5_m_per_s": 6.46, "resistivity_times_mean_free_path_1e-16_ohm_m2": 17.7, "lowest_plasma_frequency_eV": 3.17, "highest_plasma_frequency_eV": 4.87, "resistivity_times_mean_free_path_along_best_axis_1e-16_ohm_m2": 14.2, "resistivity_times_mean_free_path_along_worst_axis_1e-16_ohm_m2": 34.4}, "ground_state": {"method": "r²SCAN", "program": "dft", "energy_above_hull_meV_per_atom": 57, "magnetic_order": "none"}, "notes_on_the_results": {"notes": ["The plasma frequency is 4.87 eV in the ab plane and 3.17 along c, with a root mean square of 4.38. On their own k-mesh, these sums have 0.39 states per eV and atom at the Fermi level.", "The resistivity times λ is 14.2 × 10⁻¹⁶ Ω m² in the ab plane and 34.4 along c, with a harmonic mean of 17.7."]}, "run_times": {"this_property": ["r²SCAN single point with band energies (10 atoms, 196 k-points, bands at 40 k-points): 34 s on 4 vCPUs (AMD EPYC).", "r²SCAN single point with band energies, 6 runs (10 atoms, 196 k-points): from 13 s (bands at 228 k-points) to 34 s (bands at 320 k-points) on 16 vCPUs (AMD EPYC), summing to 2.6 min.", "BoltzTraP2, band interpolation and Boltzmann transport, 4 runs (10 atoms, 6 bands): from 5 s (40 irreducible k-points) to 9 s (600 irreducible k-points) on 4 vCPUs (AMD EPYC), summing to 27 s.", "Together these used 46 vCPU-minutes."]}}